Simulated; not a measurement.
{"formula": "Ca6MgZn", "space_group": "I4/mmm", "property": "orbital make-up of the electronic states", "method": {"name": "r²SCAN, with Löwdin's projections of the states", "program": "our DFT code", "known_error": "In our tests on 61 crystals, our DFT code and VASP agreed within 0.05 eV on a centre and 1 point on a share nine times in ten, but another choice of orbitals often changes a share by 10 to 60% of itself, and typically moves a centre by 0.1 eV, or by 0.3 for an early metal's d and 0.7 for a metal's p."}, "notes": ["Our DFT code projects the states on free atoms' orbitals, made orthogonal by Löwdin's method, and our own script averages over energy, so counts and shares are approximate.", "A shell's centre is the mean energy of the middle 80% of its filled states, over all its element's atoms, and its marks are the means around their 10% and 90% points. Its count includes its share of the bonds, so a formally empty shell has one too.", "In our tests against measurement (in arXiv:1505.05245 and arXiv:2007.11150), r²SCAN put the d states of Zn and Cd 1.6 to 3.2 eV too high.", "Energies are from the Fermi level, and states are counted down to −17 eV. A shell may have gaps between its marks, so its centre is a mean and needn't be a level. Weight in a distant band can pull a mark far out, and the centre too.", "Densities of states are of both spins, and are converged to about 5%, except beside narrow peaks and in dips. Those at the Fermi level are averaged over about 0.1 eV, so beside a steep edge they take in its tail.", "The rest of the states lies in shells that aren't named, such as most elements' outer s, or in no orbital, as between the atoms. Most metals' empty p shells aren't projected on, so their neighbours' counts and shares take in part of that weight.", "The empty d shell of Ca is projected on for the shares, and not for the counts.", "The d shell of Ca is wide enough to take in part of the neighbours' states, so its weight at the Fermi level can be too high."], "values": {"filled_shells": {"Zn 3d": {"electrons_per_atom": 10.0, "centre_eV": -7.0, "lower_mark_eV": -7.0, "upper_mark_eV": -7.0}}, "states_at_the_fermi_level_per_eV_per_atom": 0.94, "mean_states_per_eV_per_atom_in_ranges_from_the_fermi_level": {"−1.5 to 0 eV": 0.69, "−0.3 to 0 eV": 1.05, "0 to 0.3 eV": 0.85, "0 to 1.5 eV": 1.06}, "shares_at_the_fermi_level_percent": {"Ca 3d": 65, "the rest": 35}, "states_at_the_fermi_level_per_eV_per_atom_of_its_element": {"Ca 3d": 0.82, "Zn 3d": 0.005}}, "structure": {"cell": {"a": 5.455, "c": 19.016}, "sites": [["Ca", "4e", 0, 0, 0.2481], ["Ca", "8g", 0, 0.5, 0.0982], ["Mg", "2a", 0, 0, 0], ["Zn", "2b", 0, 0, 0.5]], "relaxed_in": "r²SCAN", "starting_structure": "a calculated one from the Alexandria database"}, "ground_state": {"method": "r²SCAN", "program": "our DFT code", "energy_above_hull_meV_per_atom": 36, "magnetic_order": "none"}, "notes_on_the_results": {"notes": ["Within 1.5 eV of the Fermi level the density of states, per eV and atom and averaged over about 0.1 eV, is highest (1.63) at +1.10 eV. Within 1.5 eV of the Fermi level it is lowest (0.41) at the lower end of that range."]}, "run_times": {"this_property": ["Our DFT code, r²SCAN single point with density of states, 2 runs (8 atoms, 7×7×7 k-mesh, 13×13×13 k-mesh for the density of states): 20 to 21 s each on 16 vCPUs (AMD EPYC).", "Of these, the runs added for the analysis of the shells (methods run: r²SCAN) used 5.6 vCPU-minutes.", "Of these, the runs added for the analysis of the Fermi level (methods run: r²SCAN) used 5.3 vCPU-minutes.", "A calculation may also rest on runs that weren't added for it."]}}